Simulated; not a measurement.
{"film": "amorphous In–Si oxide (In:Si = 14:1)", "defect": "one H in an oxygen vacancy", "series": "Single H atoms in oxygen vacancies in amorphous In–Si oxide (In:Si = 14:1), from site to site", "method": "Plane-wave PAW DFT in our DFT code, at the one k-point (¼, ¼, ¼) and at the film's own fixed lattice. r²SCAN found the structures, with the middle of a smooth cutoff at 330 eV in the searches and then at 540 eV. HSE06, DD-PBE0 and HISS are single points at those structures, at 510 eV. DD-PBE0 has 1/ε∞ = 0.252 of exact exchange, by the film's calculated ε∞, and HISS is a double range-separated hybrid. An even number of electrons was relaxed without spin, and then tested for a lower magnetic state in r²SCAN, but in the hybrids only at saddles with a narrow gap. \"HSE06, relaxed\" is no single point, but has each structure converged again in HSE06. At each charge DFT relaxed starting structures about the site, and for a full shell that stayed there a learned potential proposed more. The lowest form at the site was taken, which needn't be the lowest in the cell. Where hops were searched, it then settled, step by step, into any lower minimum that it reaches with its electrons kept, either over less than 0.2 eV or, if that minimum is no hop away, by a way no higher than its lowest hop. Values are for the settled form unless they say otherwise. Only forms with the H on metal were searched, and a hydroxyl beside trapped electrons may lie lower, as one did by 1.1 eV in r²SCAN in a cell of amorphous SnO₂. Further electrons count as the defect's if a metal within 4.2 Å of the H has a good share of them, so their trap may be a new bond beside it. Some starts at −1 moved metals, an O or the H by 1 to 3 Å to make room for one, and how fast such a form arises is unknown. The learned potential followed up only the first round of those starts, and only where that gave a new or lower form. A formation energy has the Fermi level at the conduction edge, counts O from ½O₂ and H from ½H₂ at rest, and has Kumagai and Oba's correction for a charge's images. A level (q/q′) is the Fermi level at which those charges tie. Levels are counted from the same method's conduction edge in the perfect cell, with its atoms at rest, so a negative one is in the gap and a positive one in the band. That edge is at Γ, from a 2×2×2 mesh. Electrons that spread over more than a quarter of the atoms are the band's, and give no value. Atoms' shares and charges, lengths and harmonic wavenumbers are r²SCAN's. A free energy adds the ideal gas and three modes for each atom that comes or goes, and no other change in the film's vibrations or edges. To see whether the glass itself had relaxed, each full shell's form was undone, with any missing O put back in the best of up to 25 holes. A form one hop away wasn't, and may include such a gain. It's the end of one of the lowest few hops, and others may end lower. A metal counts as bonded to O and to H within 2.65 and 2.45 Å for In and 2.15 and 1.95 Å for Si. A bond to O is broken or made if it passes that by 0.15 Å on both sides. Coordinates are in Å from the O, the vacant site, the H or the middle of two H.", "film's_making": "The film is modelled by 6 cubic and periodic cells of 152 atoms, with no surface and no hydrogen of their own. They're fully oxidised (In at +3, Si at +4), so no cation dopes them, and they have no carriers. A learned potential cooled each from a melt, at 30 K/ps from 1,900 to 700 K, at no pressure. Its cations began mixed at random, and cells so small can't show whether they would separate. 1 more of this film's cells was dropped for beginning to crystallise. r²SCAN relaxed the cells to zero pressure, though a cube keeps a shear stress, mostly of 1 to 2 GPa, and aged them: it put a vacancy (neutral, and +2) or a proton at each O, or a hydride beside each metal atom, relaxed, undid that and relaxed again, and kept forms that were over 0.04 eV lower with no O–O or metal–metal bond. A wider search can still find lower ones. A sputtered or ALD film isn't made so, and its structure may differ.", "known_errors": "A random sample of defects was repeated, across some tens of amorphous oxides of In or Sn with various other cations. At the same structures, 34 r²SCAN levels differed in VASP by 0.03 eV, and 70 formation energies by 0.05 (root mean squares; 2 and 4% of the gap). From each method's conduction edge, 136 levels lay on average 0.53 eV higher in r²SCAN than in the RPA with G₀W₀'s edge, and 0.38 higher in HSE06 (20 and 14% of G₀W₀'s gap). DD-PBE0's and HISS's differed from the RPA's by 2 and 4% of it (root mean squares), though their gaps are 19 and 23% wider. None of those was a one-electron level, or that of a hydroxyl's own search. The following tests are of the same methods in amorphous In–Ga–Zn oxides, and not in this film. At 34 sites r²SCAN's search was repeated with twice the effort and another seed. Of their 60 forms, 49 kept their energy within 0.05 eV. Seven came out lower, by up to 0.4 eV (about 30% of r²SCAN's gap), and four higher, by up to 0.75. Forms in five compositions were relaxed again in cells eight times as large, in r²SCAN at the lower cutoff and with no new search. Some bare vacancies then gave their electrons to the band, and fell by 0.4 to 1.5 eV (30% of r²SCAN's gap or more), so the small cell can hold forms that a film wouldn't. They were all three neutral ones whose filled level lay within 0.3 eV of the conduction edge, three of 13 from there to 0.7, and seven of nine at +1 within 0.6, but none of 13 deeper forms. With electrons kept at the defect, 39 levels moved by 0.05 eV (root mean square; 4% of that gap), and 81 formation energies by 0.06, but 20 others, in which more than five atoms move over 0.5 Å, by 0.18 (15%). Those tests were made before starts that rearrange the film were added at −1. With about twice the starts, that form's energy then stayed within 0.05 eV at 11 of 16 sites, fell at two, by up to 0.7 eV (about half of r²SCAN's gap), and rose at three, by up to 0.5. In cells eight times as large, 20 forms with two electrons trapped beside one H were relaxed again too. Five of the nine whose filled level lay over r²SCAN's conduction edge or within 0.3 eV of it gave them to the band, but none of 11 deeper ones. With their electrons kept, their levels moved by 0.05 eV (root mean square; 3% of r²SCAN's gap).", "lab_check": "Nothing that this method gives for defects in this film has been checked against measurements. Against six measured amorphous oxides with Sn or Mg, HSE06's gaps were on average 31% too narrow, and HISS's and DD-PBE0's 12 and 15% off (root mean squares). What follows is of the same method in oxides of In, Ga and Zn alone. We found no measured thermodynamic level or formation energy of this defect in an amorphous film, so those and their trends with composition are unchecked. In crystalline ZnO, r²SCAN makes H on an O site a shallow donor, as is observed. Five of hydrogen's harmonic wavenumbers in crystalline ZnO and In₂O₃ were 5.3% from measured ones in r²SCAN (root mean square, with the stretches' anharmonicity taken out), which just misses our bar of 5%. This defect's two were 8% low and 5% high. HSE06's gap of amorphous InGaZnO₄ is 21% under measured ones, and DD-PBE0's and HISS's are 8 to 9% over.", "cell": {"atoms": "In56 Si4 O92", "side_Å": 12.58, "film's_density_g/cm³": 6.66}, "site": "cell 6, site 94 (In4), an O that was chosen at random, apart from its cell's others", "that_O_in_the_perfect_film": {"its_metals_(and_how_many_O_each_has)": "In at 2.07 Å (5 O), In at 2.08 Å (5 O), In at 2.11 Å (6 O), In at 2.45 Å (6 O)", "Bader_charge_e": -1.28, "electron's_potential_energy_over_the_mean_at_O_eV": -0.15, "atoms_within_3.5_Å_xyz": "O 0.00 0.00 0.00; In -0.26 -1.64 -1.23; In 0.29 0.10 2.06; In 1.30 1.24 -1.10; In -1.96 1.47 -0.04; O -2.09 -0.23 -1.43; O -0.11 2.79 -0.22; O -1.44 1.44 1.94; O 2.60 0.91 0.59; O 2.39 -0.93 -1.57; O 1.72 -1.42 2.28; O -1.08 -1.36 2.72; O 0.44 1.08 -3.08; O 0.87 -3.33 -0.48; O -1.82 -2.91 -0.56"}, "cell's_gap_eV": {"r²SCAN": 0.95, "HSE06": 1.94, "DD-PBE0": 2.65, "HISS": 2.92, "HSE06, relaxed": 2.03}, "calculated_static_permittivity_in_the_correction": 15.2, "charges": [{"charge": "+1", "starting_structures": "28", "hydrogen_is": "H on metal", "hydrogen": [{"nearest_O_Å": 2.465, "its_metals": "In at 1.88 Å (5 O), In at 2.00 Å (5 O), In at 2.29 Å (5 O)", "Bader_charge_e": -0.47}], "from_the_chosen_site_Å": 0.33, "film's_change": {"furthest_move": "O by 0.33 Å", "bonds_made": "2 In–O"}, "atoms_within_3.5_Å_xyz": "H 0.00 0.00 0.00; In -0.31 -1.35 -1.27; In 0.28 0.46 1.92; In 1.08 1.62 -1.20; O -2.06 0.13 -1.35; O 2.13 1.24 0.57; O 2.17 -0.63 -1.52; O -1.52 1.67 1.81; O 1.70 -1.10 2.12; In -2.33 1.89 -0.06; O -1.05 -1.07 2.66; O -0.35 3.04 -0.30; O 0.76 -3.06 -0.52; O -1.91 -2.57 -0.60; O 0.27 1.41 -3.10; In 3.34 -0.80 0.31", "H's_wavenumbers_cm⁻¹": [1434, 791, 677], "formation_energy_eV": {"r²SCAN": 2.61, "HSE06": 2.68, "DD-PBE0": 3.0, "HISS": 3.46, "HSE06, relaxed": 2.74}, "of_which_the_images'_correction_in_r²SCAN_eV": 0.09, "a_lower_form_one_hop_away": {"hop": "from H on metal to a hydroxyl", "barrier_in_r²SCAN_eV": 1.13, "formation_energy_eV": {"r²SCAN": 2.55, "HSE06": 2.5, "DD-PBE0": 2.83, "HISS": 3.42, "HSE06, relaxed": 2.54}}, "to_add_for_a_free_energy_eV": {"for its O, against 0.2 bar of O₂": {"100 °C": -0.4}, "for its H, against 0.05 bar of H₂": {"100 °C": 0.29}, "note": "Those two gases can't be in equilibrium together. In H₂, water sets a far lower potential for O, which wasn't calculated."}}, {"charge": "0", "starting_structures": "4, of which 4 gave electrons to the conduction band", "no_form": "r²SCAN found none here, and the hybrids weren't tried."}, {"charge": "−1", "starting_structures": "89, of which 72 gave electrons to the conduction band and 4 trapped their charge elsewhere in the film", "hydrogen_is": "H on metal", "hydrogen": [{"nearest_O_Å": 2.61, "its_metals": "In at 1.79 Å (5 O), In at 1.88 Å (5 O)", "Bader_charge_e": -0.47}], "trapped_electrons": {"of_the_highest_filled_level": "In with 3 O has 30% (and gains 0.97 e), In with 5 O has 4% (and gains 0.08 e)", "closest_of_those_metals": "In–In at 3.11 Å, against 3.64 in the perfect film"}, "from_the_chosen_site_Å": 0.88, "film's_change": {"furthest_move": "O by 1.74 Å", "move_over_0.5_Å": "1 O and 2 In", "bonds_broken": "2 In–O", "bonds_made": "4 In–O"}, "atoms_within_3.5_Å_xyz": "H 0.00 0.00 0.00; In -0.14 -0.81 -1.59; In 0.49 0.96 1.55; O -1.90 0.66 -1.66; O -0.87 -0.51 2.48; O 1.86 -0.64 1.86; O 2.21 1.63 0.17; O -1.81 -2.02 -0.90; O -1.34 2.09 1.45; In -2.09 -1.56 1.21; O 2.24 -0.30 -1.84; O 0.84 -2.66 -0.87; In 0.97 2.48 -1.55; In 1.33 -2.73 1.32; In -2.21 2.53 -0.35; In 3.43 -0.30 -0.02", "H's_wavenumbers_cm⁻¹": [1865, 641, 512], "trapped_electrons'_Kohn–Sham_level_eV": {"r²SCAN": 0.08, "HSE06": -0.35, "DD-PBE0": -1.0, "HISS": -0.79, "HSE06, relaxed": -0.47}, "formation_energy_eV": {"r²SCAN": 5.21, "HSE06": 4.96, "DD-PBE0": 4.67, "HISS": 5.14, "HSE06, relaxed": 4.94}, "of_which_the_images'_correction_in_r²SCAN_eV": 0.06, "to_add_for_a_free_energy_eV": {"for its O, against 0.2 bar of O₂": {"100 °C": -0.4}, "for its H, against 0.05 bar of H₂": {"100 °C": 0.3}, "note": "Those two gases can't be in equilibrium together. In H₂, water sets a far lower potential for O, which wasn't calculated."}}], "level_(+1/−1)_from_the_conduction_edge_eV": {"r²SCAN": 1.3, "HSE06": 1.14, "DD-PBE0": 0.84, "HISS": 0.84, "HSE06, relaxed": 1.1}, "that_level_with_the_lower_forms_one_hop_away_eV": {"r²SCAN": 1.33, "HSE06": 1.23, "DD-PBE0": 0.92, "HISS": 0.86, "HSE06, relaxed": 1.2}, "stable_charge_at_the_conduction_edge,_before_any_hop": {"r²SCAN": "+1", "HSE06": "+1", "DD-PBE0": "+1", "HISS": "+1", "HSE06, relaxed": "+1"}, "those_methods_agree_on_it": true, "formation_energy_of_this_site's_vacancy_with_no_H,_before_any_settling_elsewhere,_by_charge_eV": {"+2": {"r²SCAN": 2.35, "HSE06": 2.49, "DD-PBE0": 3.14, "HISS": 3.67, "HSE06, relaxed": 2.58}, "0": {"r²SCAN": 3.08, "HSE06": 2.97, "DD-PBE0": 3.01, "HISS": 3.64, "HSE06, relaxed": 2.97}}, "energy_of_filling_it_from_H₂,_for_each_H,_with_electrons_at_the_conduction_edge_eV": {"from charge 0 to +1": {"r²SCAN": -0.47, "HSE06": -0.29, "DD-PBE0": -0.01, "HISS": -0.18, "HSE06, relaxed": -0.23}, "from charge +2 to +1": {"r²SCAN": 0.26, "HSE06": 0.18, "DD-PBE0": -0.14, "HISS": -0.21, "HSE06, relaxed": 0.16}}, "notes": ["At charge −1, in r²SCAN, the highest filled level lies over the conduction edge or within 0.3 eV of it, so in a larger cell the band may take its electrons."], "note_on_the_runs": "A run of rough relaxations has up to four, with the time of all and the steps of the longest.", "run_times": ["rough r²SCAN relaxations of a search, in our DFT code, 40 runs (152 atoms): 75 to 2,237 s each on 4 vCPUs (AMD EPYC, AMD EPYC 9755, Intel Xeon).", "relaxations with a learned potential, and not DFT (152 atoms): 10 s on one shared H100.", "r²SCAN relaxation and single point, in our DFT code, 3 runs (152 atoms): 204 to 600 s each on 8 vCPUs (AMD EPYC, Intel Xeon).", "single points in HSE06, DD-PBE0, HISS, with the search for lower states, in our DFT code, 3 runs (152 atoms): 38 to 56 s each on one H100.", "HSE06 relaxation and single point, in our DFT code, 3 runs (152 atoms): 23 to 28 s each on one H100.", "r²SCAN force constants by finite differences, in our DFT code, 3 runs (152 atoms): 213 to 395 s each on 8 vCPUs (AMD EPYC, AMD EPYC 9755, Intel Xeon).", "the molecule O₂ in each method, in our DFT code (2 atoms): 72 s on one H200.", "the molecule H₂ in each method, in our DFT code (2 atoms): 55 s on one H200.", "single points in r²SCAN, HSE06, DD-PBE0, HISS, with the search for lower states, in our DFT code (152 atoms): 105 s on one H100.", "single points in HSE06, with the search for lower states, in our DFT code (152 atoms): 44 s on one H100."]}